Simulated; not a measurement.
{"formula": "LaMgAuGe2", "space_group": "I-4m2", "property": "Bader charges", "method": {"name": "r²SCAN, with Bader's analysis of the density", "program": "our DFT code", "known_error": "In our tests on over 100 crystals, our DFT code's and VASP's mean charges of an element differed by 0.01 e in the median, and by about 0.3 e at most, in perchlorates, where our DFT code's match a calculation with all the electrons."}, "notes": ["A Bader charge is not an oxidation state: in a salt it's usually smaller, and in an alloy it also counts how the atoms share the space.", "Our own script averages the atoms' charges, and gives any maximum of the density on a bond between two like atoms of a non-metal or metalloid to those atoms.", "Electrons between the atoms, as in an electride, count as an atom's unless the density has a maximum there.", "The values leave out spin–orbit coupling."], "values": {"mean_charges_e": {"La": 1.51, "Mg": 1.58, "Au": -1.13, "Ge": -0.98}, "mean_basin_volumes_Å3": {"La": 23.2, "Mg": 6.2, "Au": 27.2, "Ge": 24.7}}, "structure": {"cell": {"a": 4.327, "c": 11.309}, "sites": [["La", "2a", 0, 0, 0], ["Mg", "2c", 0, 0.5, 0.25], ["Au", "2d", 0, 0.5, 0.75], ["Ge", "4e", 0, 0, 0.3899]], "relaxed_in": "r²SCAN", "starting_structure": "a calculated one from the Open Quantum Materials Database"}, "ground_state": {"method": "r²SCAN", "program": "our DFT code", "energy_above_hull_meV_per_atom": 20, "magnetic_order": "none"}, "run_times": {"this_property": ["Our DFT code, r²SCAN single point with Bader charges (5 atoms, 864 k-points): 20 s on 4 vCPUs (AMD EPYC)."]}}